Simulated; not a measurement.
{"formula": "Sr6ScCr(BO3)6", "space_group": "R-3", "property": "electric field gradients and quadrupole couplings", "method": {"name": "r²SCAN+U (U = 1 eV on Cr)", "program": "dft", "known_error": "In our tests on 74 crystals, none a known magnet or with a U, 83 quadrupole couplings lay typically 10% from the measured ones, but small ones can be far off, and in four salts with nearly degenerate d orbitals Fe's Mössbauer splittings were mostly 1.6 to 3 times too large."}, "notes": ["The gradients are for atoms at rest. Vzz is the tensor's principal value of largest size. A coupling is the size of eQVzz/h, for the isotope's tabulated quadrupole moment Q (Stone, IAEA, INDC(NDS)-0833, 2021). A site's number counts its element's sites in the structure's order.", "The gradients are those of the magnetic state, whose order, uneven filling of the orbitals or slight distortion can give a site a gradient or an asymmetry that the structure's symmetry forbids. Where it makes a site's atoms differ, the largest is given. An NQR line leaves out the hyperfine field of that order, which would split it.", "The remaining notes are on the crystal's structure and ground state.", "In our tests on oxides, the gap in r²SCAN with a U missed measured ones by 0.5 eV on average, and was about as often too wide as too narrow.", "r²SCAN+U can choose the wrong magnetic order, or give one to a crystal that really has none."], "caution": "Some of these results are doubtful; see the notes after them.", "structure": {"cell": {"a": 12.069, "c": 9.061}, "sites": [["Sr", "18f", 0.0409, 0.4722, 0.3053], ["Sc", "3a", 0, 0, 0], ["Cr", "3b", 0, 0, 0.5], ["B", "18f", 0.0559, 0.1887, 0.236], ["O", "18f", 0.0093, 0.2645, 0.1874], ["O", "18f", 0.0294, 0.8767, 0.1425], ["O", "18f", 0.0462, 0.1575, 0.3845]], "relaxed_in": "r²SCAN+U (U = 1 eV on Cr)", "starting_structure": "a calculated one from the Materials Cloud three-dimensional crystals database, as copied in the data set Massive Atomic Diversity"}, "values": {"sites": {"Sr": {"Vzz_1e21_V_per_m2": -5.37, "asymmetry": 0.41, "isotope": "87Sr", "quadrupole_coupling_size_MHz": 39.6, "highest_NQR_line_MHz": 6.51}, "Sc": {"Vzz_1e21_V_per_m2": -1.5, "asymmetry": 0.0, "isotope": "45Sc", "quadrupole_coupling_size_MHz": 7.97, "highest_NQR_line_MHz": 1.71}, "Cr": {"Vzz_1e21_V_per_m2": 0.86, "asymmetry": 0.0, "isotope": "53Cr", "quadrupole_coupling_size_MHz": 3.12, "highest_NQR_line_MHz": 1.56}, "B": {"Vzz_1e21_V_per_m2": 2.7, "asymmetry": 0.18, "Vzz_axis": "at 89° to its shortest bond (to O)", "isotope": "11B", "quadrupole_coupling_size_MHz": 2.65, "highest_NQR_line_MHz": 1.33}, "O1": {"Vzz_1e21_V_per_m2": -6.13, "asymmetry": 0.5, "isotope": "17O", "quadrupole_coupling_size_MHz": 3.8, "highest_NQR_line_MHz": 1.09}, "O2": {"Vzz_1e21_V_per_m2": -5.95, "asymmetry": 0.73, "isotope": "17O", "quadrupole_coupling_size_MHz": 3.68, "highest_NQR_line_MHz": 1.02}, "O3": {"Vzz_1e21_V_per_m2": 6.28, "asymmetry": 0.96, "isotope": "17O", "quadrupole_coupling_size_MHz": 3.89, "highest_NQR_line_MHz": 1.03}}}, "ground_state": {"method": "r²SCAN+U", "program": "dft", "energy_above_hull_meV_per_atom": 0, "magnetic_order": "ferromagnetic", "kind_of_order_is_decided_in_this_method": false}, "notes_on_the_results": {"notes": ["By Löwdin's projections, B's p orbital along the axis of Vzz holds 0.55 electrons, and the two across it 0.65 each on average. These counts move charge from anions to cations, so they compare only between sites with like neighbours, and to about 0.03 electron. So small an imbalance says little about the gradient.", "Where the asymmetry is near 1, Vzz's sign and axis say little.", "The remaining notes are on the crystal's structure and ground state.", "The magnetic order is undecided, since the lowest states are too close to rank with confidence. The spins lie 7.6 Å or more apart and hardly couple, so they would be paramagnetic at all but the lowest temperatures."]}, "run_times": {"this_property": ["r²SCAN+U single point with electric field gradients (32 atoms, 128 k-points, spin-polarised): 28 s on 16 vCPUs (Intel Xeon).", "r²SCAN+U single point (32 atoms, 128 k-points, spin-polarised): 45 s on 16 vCPUs (Intel Xeon).", "Together these used 19 vCPU-minutes."]}}